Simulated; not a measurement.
{"title": "SiH₂Cl₂(g) → SiH₂Cl* + Cl*, at the two atoms of one dimer (bare Si and bare Si) on otherwise H-covered Si₀.₅Ge₀.₅(001)-2×1", "sort": "dissociative adsorption", "process": "epitaxy on Si₀.₅Ge₀.₅ from the vapour, or its doping, pretreatment or contamination", "equation": "SiH₂Cl₂(g) → SiH₂Cl* + Cl*", "surface": "H-covered Si₀.₅Ge₀.₅(001)-2×1: rows of dimers, eight to a cell. Each dangling bond bears H, except at the reacting site. The site is the two atoms of one dimer (Si and Si), which are bare. What it costs to uncover a site isn't counted. In the equation, * marks a group on the surface.", "molecules": ["dichlorosilane"], "series": [{"series": "dissociative adsorption, as the crystal changes (reaction: SiH₂Cl₂(g) → SiH₂Cl* + Cl*; face: (001)-2×1; cover of the other sites: H; site: the two atoms of one dimer)", "what_changes": "the crystal", "here": "Si₀.₅Ge₀.₅, at the two atoms of one dimer (bare Si and bare Si)"}, {"series": "dissociative adsorption, as the strain changes (reaction: SiH₂Cl₂(g) → SiH₂Cl* + Cl*; crystal: Si₀.₅Ge₀.₅; face: (001)-2×1; cover of the other sites: H; at the two atoms of one dimer (bare Si and bare Si))", "what_changes": "the strain", "here": "none"}, {"series": "dissociative adsorption, as the reaction changes (crystal: Si₀.₅Ge₀.₅; face: (001)-2×1; cover of the other sites: H; at the two atoms of one dimer (bare Si and bare Si))", "what_changes": "the reaction", "here": "SiH₂Cl₂(g) → SiH₂Cl* + Cl*"}], "method": {"slab": "The slab has 7 atomic layers, and was built at the weighted mean of the r²SCAN+rVV10 lattice constants of Si and Ge. Its atoms are in one fixed random arrangement, apart from the site's, and other arrangements would give other values. Its lowest two layers are held, as is the underside's ending of H. The top's reconstruction and cover were chosen, and weren't tested against others. For this record DFT relaxed all but the 64 held atoms of the slab's 158 (Ge₅₅Si₅₇H₄₆), in a periodic cell of 15.69 by 15.69 Å at 90° (2.46 nm²) that is 27.5 Å high.", "dft": "Plane-wave PAW DFT in our DFT code, with a cutoff of 510 eV (around which the plane waves fade out), the single k-point (0.25, 0.25), Gaussian smearing of 0.02 eV and a dipole correction. Each gas is one molecule in a box, at the same cutoff. Structures were converged on r²SCAN+rVV10's own forces, to 0.03 eV/Å unless a doubt says otherwise, by our optimiser, in which a learned potential only chooses the next point. Each energy is then a single point with a search for lower electronic states, magnetic ones included. The values in HSE06-D3(BJ), rev-vdW-DF2, RPBE and ωB97M-V are such single points on r²SCAN+rVV10's structures, and not those methods' own minima or saddles. RPBE has no dispersion term, so can put a state that dispersion binds, as it does a large adsorbed molecule, far too high.", "search": "Paths were searched with the potential PET-MAD (PET-MAD-S 1.6, learned from r²SCAN without spin), with D3(BJ) added. From 2 choices of reacting atoms it relaxed 112 poses with the bonds half made, tried to climb from 20 of them to saddles, and drove the bonds from 10 other starts, and found 10 paths, repeats included. 6 of the lowest paths were then tried in DFT. The record gives one that runs downhill from the gas if there is one, and otherwise the lowest, preferring those without side reactions. Each saddle has a negative curvature in DFT, and was followed down on both sides. A lower path, or another reaction altogether, may exist. Any barrier between the gas and the path's start wasn't searched for in DFT.", "zero_point_terms": "They are harmonic, from the vibrations of 11 atoms at and around the reacting bonds, with all the others held. Each is for r²SCAN+rVV10's own states, and needn't suit a method whose value is between others.", "warnings": "The optimiser's points go through the program's interface for dynamics, which can warn of a trajectory's energy whenever the search jumps to an unrelated structure. A real change of electronic state at a given structure shows against its single point, and is then listed as a doubt."}, "known_errors": ["This sort of step missed our check against measurements. Against 3 measured activation energies of hydrides' and HCl's sticking on Si(001) and Ge(001), with zero-point terms added and the lowest of our mechanisms for each, r²SCAN+rVV10 was off by 0.33 eV on average (98% of their mean size), and too low in each. On the same structures the error was 0.26 eV (77%) in HSE06-D3(BJ), 0.21 eV (62%) in rev-vdW-DF2, 0.19 eV (57%) in RPBE. An apparent activation energy of sticking is only a rough measure of the saddle's energy from the gas.", "In 94 random steps of this kind, a second search with two to four times the tries found a path more than 0.1 eV lower, or one with no barrier, in 6, where barriers averaged 1.0 eV. Six slower ones hadn't ended, and neither search can find a mechanism that wasn't among its routes.", "On our structures, mostly of non-metals, VASP's single points repeated 133 of r²SCAN+rVV10's barriers to 0.008 eV on average (1% of their mean size), and 159 reaction energies to 0.012 eV (1%). A finer k-mesh moved such values by under 0.01 eV on average (under 1%), and by 0.17 eV at most.", "Energies are electronic ones, extrapolated to no smearing, with no zero-point, thermal or entropy terms and no spin–orbit coupling. They hold for this slab and coverage, and the slab's size wasn't varied for this case."], "reacting_bonds": {"site_and_mechanism": "SiH₂Cl goes to a surface Si atom and Cl to the other", "bonds_to_form": ["Si159–Si12", "Cl160–Si11"], "bonds_to_break": ["Si159–Cl160"]}, "outcome": "One saddle was found on the path.", "values": [{"quantity": "barrier", "definition": "The energy of the saddle less that of the adsorbed complex. The path itself starts 0.06 eV above the latter, and no barrier between those two was calculated.", "eV": {"r²SCAN+rVV10": 0.11, "HSE06-D3(BJ)": 0.1, "rev-vdW-DF2": 0.14, "RPBE": 0.0, "ωB97M-V": 0.12}, "agreement": "The slab's 4 methods with dispersion span 0.04 eV, or 36% of r²SCAN+rVV10's value.", "zero_point_term_to_add_eV": {"r²SCAN+rVV10": -0.01}}, {"quantity": "saddle's energy from the gas", "definition": "The energy of the saddle less that of the reactants apart. It's negative where the saddle lies below the gas's level.", "eV": {"r²SCAN+rVV10": -0.28, "HSE06-D3(BJ)": -0.46, "rev-vdW-DF2": -0.25, "RPBE": 0.25, "ωB97M-V": -0.39}, "agreement": "The slab's 4 methods with dispersion agree on the sign, and span 0.21 eV, or 75% of r²SCAN+rVV10's value. RPBE, without dispersion, has the opposite sign to r²SCAN+rVV10.", "zero_point_term_to_add_eV": {"r²SCAN+rVV10": 0.0}}, {"quantity": "reverse barrier", "definition": "The energy of the saddle less that of the path's end.", "eV": {"r²SCAN+rVV10": 2.08, "HSE06-D3(BJ)": 2.07, "rev-vdW-DF2": 1.9, "RPBE": 1.84, "ωB97M-V": 2.1}, "agreement": "The slab's 4 methods with dispersion span 0.20 eV, or 10% of r²SCAN+rVV10's value.", "zero_point_term_to_add_eV": {"r²SCAN+rVV10": -0.02}}, {"quantity": "largest rise", "definition": "Each method's own largest rise from one state to a later one, between the reactants and the products, among the states that it calculated. In r²SCAN+rVV10 it's from the adsorbed complex to the saddle.", "eV": {"r²SCAN+rVV10": 0.11, "HSE06-D3(BJ)": 0.1, "rev-vdW-DF2": 0.14, "RPBE": 0.25, "ωB97M-V": 0.12}, "agreement": "The slab's 4 methods with dispersion span 0.04 eV, or 36% of r²SCAN+rVV10's value.", "zero_point_term_to_add_eV": {"r²SCAN+rVV10": -0.01}}, {"quantity": "adsorption energy", "definition": "The energy of the adsorbed complex less that of the reactants apart. It's negative where the gas binds, before it reacts. Only places near the reacting sites were searched.", "eV": {"r²SCAN+rVV10": -0.39, "HSE06-D3(BJ)": -0.56, "rev-vdW-DF2": -0.39, "RPBE": 0.25, "ωB97M-V": -0.51}, "agreement": "The slab's 4 methods with dispersion agree on the sign, and span 0.17 eV, or 44% of r²SCAN+rVV10's value. RPBE, without dispersion, has the opposite sign to r²SCAN+rVV10.", "zero_point_term_to_add_eV": {"r²SCAN+rVV10": 0.01}}, {"quantity": "reaction energy", "definition": "The energy of the path's end less that of the reactants apart. It's negative where the step releases energy. The product is the minimum in which this path ends, and may not be the lowest.", "eV": {"r²SCAN+rVV10": -2.36, "HSE06-D3(BJ)": -2.53, "rev-vdW-DF2": -2.15, "RPBE": -1.6, "ωB97M-V": -2.49}, "agreement": "The slab's 4 methods with dispersion agree on the sign, and span 0.38 eV, or 16% of r²SCAN+rVV10's value. RPBE, without dispersion, has the same sign as r²SCAN+rVV10.", "zero_point_term_to_add_eV": {"r²SCAN+rVV10": 0.02}}, {"quantity": "reaction energy to the lowest product found", "definition": "The same equation's energy, to the lowest product of a separate search over sites and conformers, which a learned potential proposed and DFT relaxed. No path to that product was calculated. This case's series take this value. Its route or site, before it relaxed: SiH₂Cl goes to a surface Si atom and Cl to the other. In it Si11 is bonded to Si159, Si27, Si12 and Ge23; Si12 is bonded to Cl160, Ge28, Ge24 and Si11; Si159 is bonded to H162, H163, Cl161 and Si11; Cl160 is bonded to Si12. It's the lower of the two in r²SCAN+rVV10, but in RPBE the product of the plain reaction energy lies lower.", "eV": {"r²SCAN+rVV10": -2.41, "HSE06-D3(BJ)": -2.59, "rev-vdW-DF2": -2.19, "RPBE": -1.57, "ωB97M-V": -2.56}, "agreement": "The slab's 4 methods with dispersion agree on the sign, and span 0.40 eV, or 17% of r²SCAN+rVV10's value. RPBE, without dispersion, has the same sign as r²SCAN+rVV10."}], "rate_constants": {"about": "log₁₀ of rates in s⁻¹ over one saddle at one site, by harmonic transition-state theory. Each takes its method's energies, and r²SCAN+rVV10's quantum vibrations of the atoms that the zero-point terms cover, with those under 50 cm⁻¹ raised to that. The spread is that of the methods with dispersion. It isn't the whole error, since tunnelling, other paths, anharmonic motion and the other atoms' entropy are left out. None is given where a barrier is too low for the theory, or from a molecule that the method binds by under 3kT. They haven't been checked against measurements, and aren't rates of growth or etching.", "tables": [{"of": "From the gas over the saddle. It's for a free site and an ideal gas at 1 Torr, and holds while adsorbed molecules mostly desorb again. None is given where they would mostly fill the site.", "rates": [{"celsius": 400, "log10_per_second": {"r²SCAN+rVV10": 2.7, "HSE06-D3(BJ)": 4.0, "rev-vdW-DF2": 2.5, "RPBE": -1.2, "ωB97M-V": 3.5}, "spread_in_decades": 1.5}, {"celsius": 600, "log10_per_second": {"r²SCAN+rVV10": 2.5, "HSE06-D3(BJ)": 3.5, "rev-vdW-DF2": 2.3, "RPBE": -0.6, "ωB97M-V": 3.1}, "spread_in_decades": 1.2}, {"celsius": 800, "log10_per_second": {"r²SCAN+rVV10": 2.3, "HSE06-D3(BJ)": 3.1, "rev-vdW-DF2": 2.2, "RPBE": -0.2, "ωB97M-V": 2.8}, "spread_in_decades": 0.9}, {"celsius": 1000, "log10_per_second": {"r²SCAN+rVV10": 2.3, "HSE06-D3(BJ)": 3.0, "rev-vdW-DF2": 2.1, "RPBE": 0.2, "ωB97M-V": 2.7}, "spread_in_decades": 0.9}]}, {"of": "From the adsorbed complex over the saddle. The molecule can desorb instead, so this doesn't rank gases by how readily they react.", "rates": [{"celsius": 400, "log10_per_second": {"r²SCAN+rVV10": 10.9, "HSE06-D3(BJ)": 10.9, "rev-vdW-DF2": 10.6, "RPBE": null, "ωB97M-V": 10.8}, "spread_in_decades": 0.3}, {"celsius": 600, "log10_per_second": {"r²SCAN+rVV10": 11.1, "HSE06-D3(BJ)": 11.1, "rev-vdW-DF2": 10.8, "RPBE": null, "ωB97M-V": 11.0}, "spread_in_decades": 0.3}, {"celsius": 800, "log10_per_second": {"r²SCAN+rVV10": 11.2, "HSE06-D3(BJ)": 11.2, "rev-vdW-DF2": 11.0, "RPBE": null, "ωB97M-V": 11.1}, "spread_in_decades": 0.2}, {"celsius": 1000, "log10_per_second": {"r²SCAN+rVV10": 11.3, "HSE06-D3(BJ)": 11.3, "rev-vdW-DF2": 11.1, "RPBE": null, "ωB97M-V": 11.2}, "spread_in_decades": 0.2}]}, {"of": "Backwards from the path's end over the saddle.", "rates": [{"celsius": 400, "log10_per_second": {"r²SCAN+rVV10": -3.1, "HSE06-D3(BJ)": -3.1, "rev-vdW-DF2": -1.8, "RPBE": -1.4, "ωB97M-V": -3.3}, "spread_in_decades": 1.5}, {"celsius": 600, "log10_per_second": {"r²SCAN+rVV10": 0.4, "HSE06-D3(BJ)": 0.5, "rev-vdW-DF2": 1.5, "RPBE": 1.8, "ωB97M-V": 0.3}, "spread_in_decades": 1.2}, {"celsius": 800, "log10_per_second": {"r²SCAN+rVV10": 2.7, "HSE06-D3(BJ)": 2.7, "rev-vdW-DF2": 3.5, "RPBE": 3.8, "ωB97M-V": 2.6}, "spread_in_decades": 0.9}, {"celsius": 1000, "log10_per_second": {"r²SCAN+rVV10": 4.2, "HSE06-D3(BJ)": 4.2, "rev-vdW-DF2": 4.9, "RPBE": 5.1, "ωB97M-V": 4.1}, "spread_in_decades": 0.8}]}]}, "notes": ["HSE06-D3(BJ)'s values are less sure, since the program warned of the adsorbed complex (dispersion reference change)."], "states": {"about": "All of these are r²SCAN+rVV10's, unless a key names another method. An atom's number is its place in the cell, and a bonded neighbour is any atom within about 1.3 times the sum of the covalent radii, which at a saddle can be a mere contact. Energies count from the surface before the step, with any arriving gas far away. An imaginary wavenumber is from DFT's curvature along a direction that the optimiser's model gave, so its size is a lower limit. Stiff vibrations are the harmonic ones above 1300 cm⁻¹, of the atoms around the reacting bonds alone. Bader's charges are left out where their basins were doubtful, and on a slab with covalent bonds between like atoms, where their signs can mislead. Löwdin's are on another scale, and are too positive by the electrons that their orbitals miss, as their mean shows. A slab's gap and edges are those of the whole thin slab at its k-points, surface states and underside included, so they aren't the material's own. Those points omit Γ, so they can overstate even the slab's gap, and serve only to compare states. Where a molecule has no bound empty level, its LUMO is a state of its box. The dipole is the whole cell's, and is positive where its positive end is on top.", "in_order": [{"state": "the surface before the step", "is": "a minimum", "bonded_neighbours_Å": {"Si11": "Si12 2.30, Si27 2.38, Ge23 2.43", "Si12": "Si11 2.30, Ge24 2.36, Ge28 2.37"}, "loewdin_charges_e": {"Si11": -0.12, "Si12": 0.25, "mean of all atoms": 0.03}, "gap_eV": {"r²SCAN+rVV10": 1.22, "HSE06-D3(BJ)": 1.59}, "band_edges_from_the_vacuum_eV": {"r²SCAN+rVV10": {"highest_filled": -5.06, "lowest_empty": -3.83}, "HSE06-D3(BJ)": {"highest_filled": -5.22, "lowest_empty": -3.63}}, "dipole_e_Å": 0.14}, {"state": "the arriving gas", "is": "a molecule of SiH₂Cl₂", "lengths_Å": {"Si159–Cl160": 2.04}, "stiff_vibrations_per_cm": [2268, 2280], "bonded_neighbours_Å": {"Si159": "H162 1.47, H163 1.47, Cl160 2.04, Cl161 2.04", "Cl160": "Si159 2.04"}, "loewdin_charges_e": {"Si159": 0.97, "Cl160": -0.24, "mean of all atoms": 0.07}, "homo_lumo_gap_eV": {"r²SCAN+rVV10": 7.38, "HSE06-D3(BJ)": 8.03}}, {"state": "the adsorbed complex", "is": "a minimum off the path, the lowest that was found with the gas whole, which may lie at another site", "energy_eV": -0.39, "lengths_Å": {"Si159–Cl160": 2.04, "Cl161–Si12": 3.49, "Si159–H153": 2.98}, "stiff_vibrations_per_cm": [2248, 2278], "bonded_neighbours_Å": {"Si12": "Si11 2.31, Ge24 2.36, Ge28 2.37", "H153": "Si9 1.50", "Si159": "H162 1.47, H163 1.48, Cl160 2.04, Cl161 2.05", "Cl160": "Si159 2.04", "Cl161": "Si159 2.05"}, "loewdin_charges_e": {"Si12": 0.26, "H153": -0.07, "Si159": 0.93, "Cl160": -0.22, "Cl161": -0.22, "mean of all atoms": 0.03}, "gap_eV": {"r²SCAN+rVV10": 1.27, "HSE06-D3(BJ)": 1.64}, "dipole_e_Å": 0.17}, {"state": "the path's start", "is": "a minimum", "energy_eV": -0.33, "lengths_Å": {"Si159–Si12": 3.62, "Cl160–Si11": 2.7, "Si159–Cl160": 2.1}}, {"state": "the saddle", "is": "a saddle", "energy_eV": -0.28, "lengths_Å": {"Si159–Si12": 3.05, "Cl160–Si11": 2.41, "Si159–Cl160": 2.16}, "angles_deg": {"Cl160–Si159–Si12": 82, "Si159–Cl160–Si11": 102}, "imaginary_wavenumber_per_cm": 55, "stiff_vibrations_per_cm": [2277, 2326], "bonded_neighbours_Å": {"Si11": "Si27 2.35, Si12 2.36, Ge23 2.39, Cl160 2.41", "Si12": "Si11 2.36, Ge24 2.42, Ge28 2.42", "Si159": "H162 1.46, H163 1.47, Cl161 2.08, Cl160 2.16", "Cl160": "Si159 2.16, Si11 2.41"}, "loewdin_charges_e": {"Si11": 0.29, "Si12": -0.17, "Si159": 0.87, "Cl160": -0.09, "mean of all atoms": 0.03}, "gap_eV": {"r²SCAN+rVV10": 1.65, "HSE06-D3(BJ)": 2.06}, "dipole_e_Å": 0.15}, {"state": "the path's end", "is": "a minimum", "energy_eV": -2.36, "lengths_Å": {"Si159–Si12": 2.33, "Cl160–Si11": 2.08, "Si159–Cl160": 3.94}, "stiff_vibrations_per_cm": [2202, 2213], "bonded_neighbours_Å": {"Si11": "Cl160 2.08, Si27 2.36, Si12 2.41, Ge23 2.40", "Si12": "Si159 2.33, Si11 2.41, Ge24 2.40, Ge28 2.40", "Si159": "H162 1.48, H163 1.48, Cl161 2.06, Si12 2.33", "Cl160": "Si11 2.08"}, "loewdin_charges_e": {"Si11": 0.39, "Si12": 0.02, "Si159": 0.64, "Cl160": -0.24, "mean of all atoms": 0.03}, "gap_eV": {"r²SCAN+rVV10": 1.89, "HSE06-D3(BJ)": 2.31}, "dipole_e_Å": -0.05}]}, "structures": {"about": "Positions in Å of the reacting groups and the atoms that hold them, with the vacuum along +z. The slab is periodic in its plane, so two bonded atoms may be printed a cell apart. The minima and saddles are r²SCAN+rVV10's.", "the path's start": "Si11 8.93 7.90 14.82; Si12 11.20 7.88 15.46; Ge23 7.97 5.87 14.00; Ge24 11.68 5.96 14.03; Si27 8.02 9.86 13.90; Ge28 11.67 9.72 13.92; Si159 9.29 8.81 18.38; Cl160 7.72 8.02 17.23; Cl161 8.41 9.56 20.06; H162 10.17 7.70 18.74; H163 9.89 9.91 17.61", "the saddle": "Si11 8.86 7.90 14.89; Si12 11.17 7.88 15.39; Ge23 7.96 5.87 14.00; Ge24 11.68 5.95 14.02; Si27 8.01 9.86 13.90; Ge28 11.68 9.73 13.90; Si159 10.07 8.24 18.21; Cl160 8.18 8.01 17.20; Cl161 9.29 8.51 20.12; H162 10.78 6.96 18.31; H163 10.68 9.53 17.89", "the path's end": "Si11 8.63 7.91 15.13; Si12 11.04 7.87 15.16; Ge23 7.97 5.90 14.00; Ge24 11.68 5.88 13.97; Si27 8.01 9.84 13.92; Ge28 11.69 9.80 13.89; Si159 11.82 7.77 17.35; Cl160 7.89 7.96 17.08; Cl161 11.23 9.42 18.45; H162 11.28 6.56 18.03; H163 13.30 7.71 17.38"}, "run_times": ["relaxations with the learned potential PET-MAD and D3(BJ) (158 atoms): 51 s on 8 vCPUs (Intel Xeon).", "search for the step's paths with the learned potential PET-MAD and D3(BJ) (163 atoms): 2,547 s on 16 vCPUs (AMD EPYC).", "r²SCAN+rVV10 relaxation in our DFT code, with the learned potential PET-MAD choosing the steps, 8 runs (158 to 163 atoms): 96 to 281 s each on 16 vCPUs (AMD EPYC, Intel Xeon).", "r²SCAN+rVV10 single point in our DFT code, with a search for lower electronic states, 11 runs (158 to 163 atoms): 170 to 590 s each on 16 vCPUs (AMD EPYC, AMD EPYC 9755, Intel Xeon).", "r²SCAN+rVV10 relaxation of a molecule in our DFT code, with the learned potential PET-MAD choosing the steps (5 atoms): 17 s on 8 vCPUs (AMD EPYC).", "r²SCAN+rVV10 single point of a molecule in our DFT code, with a search for lower electronic states (5 atoms): 21 s on 8 vCPUs (AMD EPYC).", "r²SCAN+rVV10 search for saddles and their ends in our DFT code, with the learned potential PET-MAD choosing the steps (163 atoms): 3,146 s on 16 vCPUs (AMD EPYC).", "search for the lowest product with the learned potential PET-MAD and D3(BJ) (163 atoms): 249 s on 16 vCPUs (Intel Xeon).", "rev-vdW-DF2 single point in our DFT code, with a search for lower electronic states, 2 runs (158 to 163 atoms): 152 to 265 s each on 16 vCPUs (AMD EPYC, AMD EPYC 9755).", "RPBE single point in our DFT code, with a search for lower electronic states, 2 runs (158 to 163 atoms): 117 to 208 s each on 16 vCPUs (AMD EPYC, AMD EPYC 9755).", "HSE06-D3(BJ) single point in our DFT code, with a search for lower electronic states (163 atoms): 34 s on one H100.", "ωB97M-V single point in our DFT code, with a search for lower electronic states (163 atoms): 111 s on one H100.", "rev-vdW-DF2 single point of a molecule in our DFT code, with a search for lower electronic states (5 atoms): 11 s on 8 vCPUs (AMD EPYC).", "RPBE single point of a molecule in our DFT code, with a search for lower electronic states (5 atoms): 7 s on 8 vCPUs (AMD EPYC).", "HSE06-D3(BJ) single point of a molecule in our DFT code, with a search for lower electronic states (5 atoms): 16 s on 8 vCPUs (AMD EPYC).", "ωB97M-V single point of a molecule in our DFT code, with a search for lower electronic states (5 atoms): 42 s on 8 vCPUs (AMD EPYC).", "HSE06-D3(BJ) single point in our DFT code, with a search for lower electronic states (158 atoms): 29 s on one H200.", "ωB97M-V single point in our DFT code, with a search for lower electronic states (158 atoms): 92 s on one H200.", "rev-vdW-DF2 single points on 3 structures in our DFT code, with a search for lower electronic states (163 atoms): 595 s on 16 vCPUs (AMD EPYC).", "RPBE single points on 3 structures in our DFT code, with a search for lower electronic states (163 atoms): 448 s on 16 vCPUs (AMD EPYC).", "HSE06-D3(BJ) single points on 3 structures in our DFT code, with a search for lower electronic states (163 atoms): 95 s on one H200.", "ωB97M-V single points on 3 structures in our DFT code, with a search for lower electronic states (163 atoms): 321 s on one H200.", "r²SCAN+rVV10 force constants by finite differences in our DFT code, 4 runs (158 to 163 atoms): 953 to 1,642 s each on 16 vCPUs (AMD EPYC).", "r²SCAN+rVV10 force constants by finite differences in our DFT code (5 atoms): 58 s on 8 vCPUs (AMD EPYC)."]}